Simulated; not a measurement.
{"formula": "HoCuGe", "space_group": "P6_3/mmc", "property": "orbital make-up of the electronic states", "method": {"name": "r²SCAN, with Löwdin's projections of the states", "program": "our DFT code", "known_error": "In our tests on 61 crystals, our DFT code and VASP agreed within 0.05 eV on a centre and 1 point on a share nine times in ten, but another choice of orbitals often changes a share by 10 to 60% of itself, and typically moves a centre by 0.1 eV, or by 0.3 for an early metal's d and 0.7 for a metal's p."}, "notes": ["Our DFT code projects the states on free atoms' orbitals, made orthogonal by Löwdin's method, and our own script averages over energy, so counts and shares are approximate.", "A shell's centre is the mean energy of the middle 80% of its filled states, over all its element's atoms, and its marks are the means around their 10% and 90% points. Its count includes its share of the bonds, so a formally empty shell has one too.", "Energies are from the Fermi level, and states are counted down to −12 eV, or −17 for Ho 5d, Ge 4s and Ge 4p. A shell may have gaps between its marks, so its centre is a mean and needn't be a level. Weight in a distant band can pull a mark far out, and the centre too.", "Densities of states are of both spins, and are converged to about 5%, except beside narrow peaks and in dips. Those at the Fermi level are averaged over about 0.1 eV, so beside a steep edge they take in its tail.", "The rest of the states lies in shells that aren't named, such as most elements' outer s, or in no orbital, as between the atoms. Most metals' empty p shells aren't projected on, so their neighbours' counts and shares take in part of that weight.", "The d shell of Ho is wide enough to take in part of the neighbours' states, so its weight in the filled states and at the Fermi level can be too high.", "The remaining notes are on the crystal's structure and ground state.", "Ho is calculated as trivalent, with its 4f electrons held in the core, so their moment and levels are left out. Its PAW file is pslibrary's, regenerated with an added f projector that was set by agreement with VASP."], "values": {"filled_shells": {"Ho 5d": {"electrons_per_atom": 2.1, "centre_eV": -2.95, "lower_mark_eV": -7.9, "upper_mark_eV": -0.8}, "Cu 3d": {"electrons_per_atom": 9.7, "centre_eV": -3.61, "lower_mark_eV": -4.4, "upper_mark_eV": -2.6}, "Ge 4s": {"electrons_per_atom": 1.4, "centre_eV": -9.17, "lower_mark_eV": -10.1, "upper_mark_eV": -5.3}, "Ge 4p": {"electrons_per_atom": 3.4, "centre_eV": -2.85, "lower_mark_eV": -5.2, "upper_mark_eV": -0.9}}, "states_at_the_fermi_level_per_eV_per_atom": 0.27, "mean_states_per_eV_per_atom_in_ranges_from_the_fermi_level": {"−1.5 to 0 eV": 0.47, "−0.3 to 0 eV": 0.14, "0 to 0.3 eV": 0.52, "0 to 1.5 eV": 0.42}, "shares_at_the_fermi_level_percent": {"Ho 5d": 64, "Ge 4p": 15, "Cu 3d": 9, "Ge 4s": 1, "the rest": 11}, "states_at_the_fermi_level_per_eV_per_atom_of_its_element": {"Ho 5d": 0.52, "Cu 3d": 0.07, "Ge 4s": 0.005, "Ge 4p": 0.12}}, "structure": {"cell": {"a": 4.169, "c": 7.443}, "sites": [["Ho", "2a", 0, 0, 0], ["Cu", "2c", "1/3", "2/3", 0.25], ["Ge", "2d", "1/3", "2/3", 0.75]], "relaxed_in": "r²SCAN", "starting_structure": "a calculated one from the Materials Project"}, "ground_state": {"method": "r²SCAN", "program": "our DFT code", "energy_above_hull_meV_per_atom": 0, "magnetic_order_without_4f_moments": "none"}, "notes_on_the_results": {"notes": ["Within 1.5 eV of the Fermi level the density of states, per eV and atom and averaged over about 0.1 eV, is highest (0.97) at −0.95 eV. It stays above half of that from −2.63 to −0.78 eV, which reaches beyond those 1.5 eV. Within 1.5 eV of the Fermi level it is lowest (0.11) at −0.25 eV."]}, "run_times": {"this_property": ["Our DFT code, r²SCAN single point with density of states (6 atoms, 500 k-points, 2,916-point k-mesh for the density of states): 28 s on 4 vCPUs (AMD EPYC)."]}}